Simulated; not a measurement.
{"formula": "Li2AgUBr8", "space_group": "P-1", "property": "electric field gradients and quadrupole couplings", "method": {"name": "r²SCAN+U (U = 1 eV on uranium)", "program": "dft", "known_error": "In our tests on 74 crystals, none a known magnet or with a U, 83 quadrupole couplings lay typically 10% from the measured ones, but small ones can be far off, and in four salts with nearly degenerate d orbitals Fe's Mössbauer splittings were mostly 1.6 to 3 times too large."}, "notes": ["The gradients are for atoms at rest. Vzz is the tensor's principal value of largest size. A coupling is the size of eQVzz/h, for the isotope's tabulated quadrupole moment Q (Stone, IAEA, INDC(NDS)-0833, 2021). A site's number counts its element's sites in the structure's order.", "Spin–orbit coupling is left out, which can move the gradients at and beside U. In our tests it moved some heavy elements' by next to nothing, and Bi's in Bi₂Se₃ by over half.", "The gradients are those of the magnetic state, whose order, uneven filling of the orbitals or slight distortion can give a site a gradient or an asymmetry that the structure's symmetry forbids. Where it makes a site's atoms differ, the largest is given. An NQR line leaves out the hyperfine field of that order, which would split it.", "The remaining notes are on the crystal's structure and ground state.", "The ground state's moments on uranium are the spins alone, without the orbital moments that spin–orbit coupling brings. The real moments on uranium, and their order, may be quite different, or they may vanish.", "In our tests on UO₂, CeO₂ and CeF₃, the gap in r²SCAN+U was about 1 to 3 eV too narrow (against the measured gaps in Chen and Kaltsoyannis, J. Phys. Chem. C 126, 11426, 2022; Lukens et al., Chemical Science, 2023; and Itoh et al., Journal of Luminescence, 2009).", "r²SCAN+U can choose the wrong magnetic order, or give one to a crystal that really has none."], "caution": "Some of these results are doubtful; see the notes after them.", "values": {"sites": {"Li": {"Vzz_1e21_V_per_m2": 0.086, "asymmetry": 0.67, "isotope": "7Li", "quadrupole_coupling_size_MHz": 0.083, "highest_NQR_line_MHz": 0.045}, "Ag": {"Vzz_1e21_V_per_m2": -12.3, "asymmetry": 0.41}, "U": {"Vzz_1e21_V_per_m2": null}, "Br1": {"Vzz_1e21_V_per_m2": 10.8, "asymmetry": 0.74, "Vzz_axis": "towards a neighbouring U", "isotope": "79Br", "quadrupole_coupling_size_MHz": 80.8, "highest_NQR_line_MHz": 44.0}, "Br2": {"Vzz_1e21_V_per_m2": 12.7, "asymmetry": 0.41, "Vzz_axis": "towards a neighbouring U", "isotope": "79Br", "quadrupole_coupling_size_MHz": 94.6, "highest_NQR_line_MHz": 48.6}, "Br3": {"Vzz_1e21_V_per_m2": 18.1, "asymmetry": 0.14, "Vzz_axis": "towards a neighbouring Ag", "isotope": "79Br", "quadrupole_coupling_size_MHz": 135, "highest_NQR_line_MHz": 67.7}, "Br4": {"Vzz_1e21_V_per_m2": 12.4, "asymmetry": 0.46, "Vzz_axis": "towards a neighbouring U", "isotope": "79Br", "quadrupole_coupling_size_MHz": 92.8, "highest_NQR_line_MHz": 48.0}}}, "structure": {"cell": {"a": 6.758, "b": 7.127, "c": 9.365, "alpha": 64.04, "beta": 78.94, "gamma": 71.47}, "sites": [["Li", "2i", 0.437, 0.5265, 0.8345], ["Ag", "1a", 0, 0, 0], ["U", "1g", 0, 0.5, 0.5], ["Br", "2i", 0.0914, 0.8799, 0.342], ["Br", "2i", 0.089, 0.4766, 0.7823], ["Br", "2i", 0.3816, 0.805, 0.9442], ["Br", "2i", 0.4015, 0.2947, 0.4526]], "relaxed_in": "r²SCAN+U (U = 1 eV on uranium)", "starting_structure": "a calculated one from the Alexandria database"}, "ground_state": {"method": "r²SCAN+U", "program": "dft", "energy_above_hull_meV_per_atom": 42, "magnetic_order": "antiferromagnetic", "kind_of_order_is_decided_in_this_method": false}, "notes_on_the_results": {"notes": ["In 10²¹ V/m², Vzz comes out as −8.94 (asymmetry 0.86) at U. That isn't given as a value, since the f shell may be partly filled, and this calculation can't be relied on for which of its orbitals are filled.", "By Löwdin's projections, Br2's p orbital along the axis of Vzz holds 1.68 electrons, and the two across it 1.83 each on average; Br3's p orbital along the axis of Vzz holds 1.80 electrons, and the two across it 1.94 each on average; Br4's p orbital along the axis of Vzz holds 1.65 electrons, and the two across it 1.81 each on average. These counts move charge from anions to cations, so they compare only between sites with like neighbours, and to about 0.03 electron. In our tests an imbalance of under 0.2 electron followed the gradient poorly.", "Where the asymmetry is near 1, Vzz's sign and axis say little.", "The remaining notes are on the crystal's structure and ground state.", "Started from a learned potential's guess instead, DFT relaxes the crystal into another form, with space group P2/m and 30.91 Å³ per atom, which is 13 meV per atom lower, and which the energy above the hull doesn't count.", "The magnetic order is undecided, since the lowest states are too close to rank with confidence.", "The electrons with a U may settle in several states, and this is the lowest that a search found in this cell."]}, "run_times": {"this_property": ["r²SCAN+U single point with electric field gradients (24 atoms, 60 k-points, spin-polarised): 57 s on 16 vCPUs (Intel Xeon).", "r²SCAN+U single point (24 atoms, 60 k-points, spin-polarised): 34 s on 16 vCPUs (AMD EPYC).", "Together these used 24 vCPU-minutes."]}}